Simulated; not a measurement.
{"formula": "Ag2MgGeO4", "space_group": "I-4", "property": "point defect", "of": {"defect": "Ag on Mg's site"}, "method": {"name": "r²SCAN supercell at one k-point, searched from several starting structures in PBEsol, relaxed in VASP, given its energies by single points in our DFT code, corrected for its size, and set against HSE06's band edges", "program": "VASP 6.6.1 for the supercells' structures, with our DFT code for their energies, our DFT code for the band edges and the permittivity, and pydefect 0.10.1 for the correction", "known_error": "This sort of defect wasn't checked systematically, but donors' levels deeper than 0.1 eV were 0.4 eV from measured ones on average, and anion vacancies' 0.6 eV; formation energies were 0.5 eV off for Schottky and Frenkel pairs, nearly all in halides, and a like calculation of neutral oxygen vacancies was 0.8 eV off. All those tests but the oxygen vacancies' had VASP's energies for the supercells, and not our DFT code's. The cells weren't relaxed again in our DFT code, which would usually change the energies only slightly."}, "notes": ["Charges from +1 to −3 were calculated, in a supercell of 64 atoms whose images lie 10.1 Å apart. There, at one mean-value k-point, away from Γ, VASP relaxed 17 defect structures with PBEsol, and then, with r²SCAN, the best at each charge that the defect held. A relaxation stops, often at its first step in the second functional, once it is predicted to gain under 4 meV more in the first or 8 meV in the second, and that gain is counted. One that runs out of steps may have up to 50 meV left. The size correction (after Kumagai and Oba) uses a static permittivity of 8.4 to 12.4 by axis.", "Where Ag has a partly filled d or f shell, its levels are less sure, since r²SCAN misplaces such a shell.", "Only the nearest neighbours are listed, so longer bonds may be left out.", "The remaining notes are on the crystal's structure and ground state.", "r²SCAN puts Cu's and Ag's filled d levels too high, so such a compound's gap is typically 0.8 to 1.5 eV too narrow, and can close."], "caution": "Some of these results are doubtful; see the notes after them.", "values": {"host_band_gap_eV": 1.98, "stable_charges": null, "transition_levels": [{"charges": "0/-1", "above_valence_band_eV": null, "below_conduction_band_eV": null}], "formation_energy_with_fermi_level_at_valence_band_top_eV": {"0": null, "-1": 2.28}, "formation_energy_with_fermi_level_in_mid_gap_eV": null, "growth_for_these_energies": {"chemical_potentials_from_elements_at_0_K_eV": {"Ag": -0.06, "Mg": -5.88}, "in_equilibrium_with": ["the phases into which the crystal would decompose, in its place", "solid Ag₄GeO₄ (structure by analogy)", "solid Mg₂GeO₄ from the Materials Project", "solid Ag₅GeO₄ from the Materials Project", "solid MgGeO₃ from the Materials Project"]}, "unpaired_electrons": {"0": 1, "-1": 0}}, "structure": {"cell": {"a": 5.054, "c": 8.599}, "sites": [["Ag", "2a", 0, 0, 0], ["Ag", "2c", 0, 0.5, 0.25], ["Mg", "2b", 0, 0, 0.5], ["Ge", "2d", 0, 0.5, 0.75], ["O", "8g", 0.1624, 0.2665, 0.6324]], "relaxed_in": "r²SCAN", "starting_structure": "a calculated one from the Alexandria database"}, "ground_state": {"method": "r²SCAN", "program": "our DFT code", "energy_above_hull_meV_per_atom": 42, "magnetic_order": "none"}, "notes_on_the_results": {"notes": ["Aligned by the mean electrostatic potential, HSE06's valence-band top lies 0.87 eV below r²SCAN's, and its conduction-band bottom 0.34 eV above r²SCAN's, whose gap is 0.78 eV with the supercell's settings. Unless it is said below, a deep level stays put while those edges move, so its depth changes by that edge's shift.", "The formation energies and levels are from single points in our DFT code with r²SCAN, at the same k-point, on the structures that VASP relaxed: the perfect cell's and the defect's at charges of +1, 0 and −1, and also as the trapped hole distorts it. The elements' energies are our DFT code's too, as the chemical potentials are. The structures, the spins, the orbitals that decide which states count and the relaxation that follows a capture are VASP's. So are r²SCAN's own gap and band edges above.", "It isn't known whether the defect can turn positive.", "At a charge of −1, it has 4 O at 2.12 to 2.48 Å, where Mg had 4 O at 1.95 Å, and lies 0.8 Å off the site. At a charge of 0, with one unpaired electron, it has 4 O at 2.06 to 2.46 Å, where Mg had 4 O at 1.95 Å, and lies 0.8 Å off the site.", "By these energies the crystal can't form from O₂ at 1000 K and 1 bar (−1.10 eV for O), so, of the growths that its competing phases allow, the one that needs the least of that gas is taken, whether or not it is the best. These energies put the crystal 42 meV per atom above its competing phases of other formulas, so it is taken as level with them, which narrows the chemical potentials' range or fixes them.", "The following capture's numbers are only for information, and aren't settled, since the energy of one of its two charges isn't. At a charge of −1 the defect can capture a hole from the valence-band top, which frees 1.48 eV. The energy that the atoms then give to phonons is uncertain, since before they move the captured carrier may lie partly in a band, so it isn't given, and nor is what follows from it. Any error in HSE06's gap passes into these energies. Transitions within Ag's own d or f shells weren't calculated. The hole is taken from its band's edge, though by this method it first traps itself in this crystal, by 0.56 eV, which would lower the zero-phonon line by as much.", "This method gives each carrier all of its band edge's move from r²SCAN to HSE06, or none of it, though a carrier may really take a part. Carriers that several atoms near the defect share are given none, which may leave the calculated state too low at a charge of +1 and 0. Carriers in a wide orbital are given all of it, which raises the calculated state by 0.9 eV at a charge of +1, and may be too much. So the energy at a charge of +1 or 0 turns on that, and isn't settled. That leaves the list of stable charges, the formation energy in mid-gap and the level (0/−1) unsettled.", "These numbers aren't settled, and are only for information. The charges that came out stable are 0 and −1. With the Fermi level at the valence-band top, the formation energy came out at 0.90 eV at a charge of +1 and 0.81 eV at 0. Counted from the valence-band top, the runs put the level (0/−1) at 1.48 eV. In mid-gap the formation energy came out at 0.81 eV."]}, "run_times": {"this_property": ["Our DFT code, r²SCAN single point, 6 runs: from 3 s (8 atoms, 75 k-points) to 51 s (64 atoms, 1 k-point, spin-polarised, charged cell) on 4 vCPUs, summing to 3.0 min.", "Our DFT code, HSE06 single point with band energies (8 atoms, 128 k-points, bands at 1 k-point): 35 s on 16 vCPUs (Intel Xeon).", "Our DFT code, r²SCAN single point with band energies, 2 runs (8 atoms, 6×6×6 k-mesh): 6 s (bands at 4 k-points) and 22 s (bands at 18 k-points) on 4 vCPUs (Intel Xeon).", "Our DFT code, r²SCAN DFPT Γ-point phonons, permittivity and Born charges with their ground state (8 atoms, 6×6×6 k-mesh, further k-points of its own for the field's response): 1.9 min on 4 vCPUs (AMD EPYC 9R45).", "pydefect, finite-size charge corrections, 29 runs: 2 to 4 s each on 4 vCPUs, summing to 69 s.", "Its runs, timed or not, include those on the perfect crystal, and any on an element, but not those behind its hull of competing phases."]}}